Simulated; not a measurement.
{"formula": "Mo2N", "space_group": "P6_3/mmc", "property": "vacancy", "of": {"defect": "N vacancy", "charge": 0}, "method": {"name": "r²SCAN supercell, relaxed in a fixed cell", "program": "dft", "known_error": "In 25 pure metals the vacancy's energy was 0.3 eV from the measured one on average and up to 1.1 eV off; no alloy or metallic compound was checked, and of magnetic compounds only two oxides, whose O vacancies were 0.3 and 0.9 eV too high."}, "notes": ["It is in a supercell of 72 atoms that repeats every 9.9 Å.", "In the compound the chemical potential of N is at most its element's, and wherever it is lower, the vacancy costs less by as much."], "structure": {"cell": {"a": 2.856, "c": 10.208}, "sites": [["Mo", "4f", "1/3", "2/3", 0.6128], ["N", "2c", "1/3", "2/3", 0.25]], "relaxed_in": "r²SCAN", "starting_structure": "a guess, made by putting other elements into another crystal's structure, and relaxing or resizing it with learned potentials"}, "values": {"formation_energy_with_its_atom_put_in_its_element_eV": 3.1, "the_same_with_no_atom_moved_eV": 3.15, "element_as": "N₂ molecules", "change_of_net_moment_muB": 0.0}, "ground_state": {"method": "r²SCAN", "program": "dft", "energy_above_hull_meV_per_atom": 19, "magnetic_order": "none"}, "notes_on_the_results": {"notes": ["Relaxing moves the nearest atoms: 6 Mo by 0.01 Å inwards.", "A learned potential (PET-OMat) gave DFT its first guess, and found no other low minimum by pushing the atoms around this vacancy."]}, "run_times": {"this_property": ["The learned potential PET-OMat, relaxations of a supercell with a vacancy (71 atoms, 1 defect position): 23 s on 16 vCPUs (AMD EPYC).", "r²SCAN relaxation in a fixed cell, 2 runs (3×3×3 k-mesh): 39 s (72 atoms, 4 steps) and 47 s (71 atoms, 5 steps) on 16 vCPUs (Intel Xeon).", "r²SCAN single point, 4 runs (71 atoms): from 28 s (3×3×3 k-mesh) to 2.1 min (6×6×6 k-mesh) on 16 vCPUs (Intel Xeon), summing to 6.1 min.", "r²SCAN single point, 2 runs (6 atoms): 3 s (324 k-points) and 8 s (2,592 k-points) on 4 vCPUs (AMD EPYC).", "Together these used 2.1 vCPU-hours.", "Its runs, timed or not, include those on the perfect crystal, but not any shared ones behind its element's energy."]}}